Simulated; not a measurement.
{"formula": "La2SF4", "space_group": "P4_2/mnm", "property": "elastic stiffness", "method": {"name": "r²SCAN, from the stresses under strains of about 1% with the atoms relaxed, at 0 K", "program": "dft", "known_error": "In our tests of r²SCAN on semiconductors and insulators without moments, the bulk modulus was typically 6% from the measured one (167 crystals), and the shear modulus 4%, mostly too high (57)."}, "notes": ["The constants are the independent ones, in Voigt's notation, with x along a and y in the plane of a and b.", "The first three moduli are a polycrystal's, as Hill's means of Reuss's and Voigt's bounds, and they give the sound speeds and the Debye temperature. The hydrostatic bulk modulus is a single crystal's, in the limit of zero pressure. The minimum conductivity is Cahill's estimate of what vibrations alone would carry in the same solid fully disordered, at high temperature, and isn't the crystal's.", "An elastically stable crystal can still have unstable vibrations.", "The remaining notes are on the crystal's structure and ground state.", "The gap of a halide in r²SCAN is typically 25 to 35% too narrow, by our tests."], "caution": "The crystal's structure or ground state is in some doubt; see the notes after the results.", "structure": {"cell": {"a": 7.479, "c": 3.999}, "sites": [["La", "4f", 0.2804, 0.2804, 0], ["S", "2a", 0, 0, 0], ["F", "8i", 0.1671, 0.5894, 0]], "relaxed_in": "r²SCAN", "starting_structure": "a calculated one from the Alexandria database"}, "values": {"bulk_modulus_GPa": 101, "shear_modulus_GPa": 38.2, "young_modulus_GPa": 102, "poisson_ratio": 0.33, "elastically_stable": true, "elastic_constants_GPa": {"C11": 121, "C12": 93.4, "C13": 74.4, "C33": 195, "C44": 54.4, "C66": 43.5}, "density_g_per_cm3": 5.73, "hydrostatic_bulk_modulus_GPa": 100, "bulk_modulus_bounds_GPa": [100, 102], "shear_modulus_bounds_GPa": [32.9, 43.4], "universal_anisotropy_index": 1.6, "bulk_over_shear_modulus": 2.65, "young_moduli_along_x_y_z_GPa": [47.1, 47.1, 143], "linear_compressibilities_along_x_y_z_per_TPa": [3.92, 3.92, 2.14], "longitudinal_sound_speed_km_per_s": 5.15, "transverse_sound_speed_km_per_s": 2.58, "mean_sound_speed_km_per_s": 2.9, "debye_temperature_K": 342, "minimum_lattice_thermal_conductivity_W_per_m_K": 0.9}, "ground_state": {"method": "r²SCAN", "program": "dft", "energy_above_hull_meV_per_atom": 6, "magnetic_order": "none"}, "notes_on_the_results": {"notes": ["The remaining notes are on the crystal's structure and ground state.", "Another structure of this formula, one from OQMD in space group R-3m, lies 6 meV per atom below the crystal."]}, "run_times": {"this_property": ["r²SCAN relaxation in a fixed cell for the elastic constants, 4 runs (14 atoms, 80 k-points, 4 steps): 9 to 14 s each on 16 vCPUs (AMD EPYC), summing to 46 s.", "r²SCAN relaxation in a fixed cell for the elastic constants (14 atoms, 80 k-points, 2 steps): 16 s on 4 vCPUs (AMD EPYC).", "Together these used 13 vCPU-minutes."]}}